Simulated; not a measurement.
{"what": "The least recoil energy that knocks HfF off a surface, as in sputtering and in the ion step of plasma atomic layer etching", "surface": "bare amorphous HfO₂, then modified (O replaced by 2 F: 3 in the cell, or 2.5 per nm²)", "kick": "It's given to the group HfF, led by its Hf, with ligands that it shared with its neighbours, along the outward normal. All its atoms get the same velocity, whereas a real collision usually hits one. Of a recoil of the Hf alone, only 90% would be the motion of the group as a whole, so its threshold could be quite different.", "series": "Other records change the material, its ending, the modifier, its coverage, the kicked atoms or the angle.", "method": "Born–Oppenheimer molecular dynamics in plane-wave PAW DFT, with r²SCAN in VASP, a cutoff of 400 eV and no dipole correction. It has Γ alone, Gaussian smearing of 0.08 eV, whose free energy it follows, and the PAW files F, H, Hf_pv and O.", "search": "The kicked atoms are given one common velocity, and the rest start still, at 0 K. Velocity Verlet moves them on VASP's forces, with no thermostat and a time step that keeps each move under about 0.1 Å. As bonds stretch, the electrons are solved again from spin-polarised starts, and a lower state is taken. A trial near the threshold then goes back to about where that state became the lower. The energy that it still gains is added to the outward motion of the kicked atoms and their ligands. A trial ends once the leading atom has turned back, or has come clear, with whatever it carries, by 2.5 Å more than the covalent radii's sum and at least 4 Å, or by 0.8 Å less once it's over the whole slab and pulled by under 0.2 eV/Å. One that does neither in 1.6 ps or 700 steps, or that nears the slab's next image, counts as not leaving. One that is clear counts as leaving if it has energy to spare. That is its kinetic energy along the normal, less the binding that remains and the numerical drift of the total energy, of which a hot molecule, or one with atoms that weren't kicked, is charged only its rise's share. The binding comes from the slab and the fragment calculated apart, each neutral and as it stands. Kicks are tried until one that takes it off and one that doesn't lie within 6%. That assumes that a stronger kick never does less, which can fail where the atom runs into others or can take them with it. Where that seemed likely, a weaker kick was tried too.", "limits": "This is one site and one direction, and counts only the first flight. What leaves is taken to be neutral, and the electrons stay in their lowest state that was found. Their total spin is free to change, which a real flight may be too quick for, and would then cost more. There are no vibrations, which would spread the threshold, and no spin–orbit coupling, which would lower it for a heavy open-shell atom. It isn't the ion energy at which sputtering begins, since an ion passes on only part of its energy, and that has to be turned outwards.", "check_against_measurements": "Three thresholds in r²SCAN were checked against electron-beam damage. A threshold's largest part is the energy to free an atom, which was checked by 24 elements' cohesive energies, without zero-point or spin–orbit terms. In r²SCAN those are a mean of 0.36 eV (6%) off, and the differences between elements 0.51 eV (25%), of which 94% have the right sign. The three thresholds meet the marks that were set beforehand, and those differences miss theirs, of 20%. Neither check has a surface of this sort, so it's unchecked.", "slab": "Hf₂₈F₆H₆O₅₆, over 119 Å². The slab was cut from a glass that the learned potential PET-MAD-S 1.6 quenched from the melt, and that r²SCAN+rVV10 relaxed to zero stress. Its lower part is held, and carries three split water molecules. That potential placed the water, and annealed the slab, and r²SCAN+rVV10 then chose among several forms. Of the surface before its modification: This is one patch of 1.2 nm² of one glass, whose sites differ from each other and from other patches'. The modified layer is the lowest, in r²SCAN+rVV10 in our DFT code, of those that learned potentials proposed after 6,111 trial structures. A plasma leaves a layer that is less ordered, and often thicker. Its lattice is r²SCAN+rVV10's, from our DFT code. Its free atoms were relaxed in r²SCAN in VASP, to a largest force of 0.04 eV/Å.", "threshold_in_r²SCAN": {"eV": 17.5, "between_eV": [17.02, 17.96], "found": "as the middle of those two kicks, to within 2.7%", "the_Hf_leaves_just_above_it_as": "HfF₄"}, "the_kicked_atoms": {"about": "In r²SCAN, before the kick. Bonds are judged by distance, up to 1.25 times the covalent radii's sum, but none is counted between a compound's cations, and only one for an H on a non-metal. Bader's charges scatter by about 0.1 e between like atoms.", "kicked_mass_Da": 197.5, "depth_of_the_Hf_under_the_highest_atom_Å": 2.83, "bonds_to_the_rest_Å": {"Hf–O": [1.95, 2.01, 2.02], "Hf–F": [2.18, 2.31, 2.44], "F–Hf": [2.21]}, "bonds_within_the_group_Å": {"Hf–F": [2.14]}, "in_the_way": "Going straight, a kicked Hf would pass 1.95 Å from F 95. They're 2.18 Å apart at rest, and their covalent radii sum to 2.32. That atom is carried off too.", "Bader_charges_e": {"the_kicked_Hf": 2.68, "the_whole_group": 1.93, "mean_of_the_atoms_that_hold_it": {"F": -0.76, "Hf": 2.67, "O": -1.26}}, "the_slab's_gap_on_these_k_points_eV": 4.36}, "frozen_removal_energy": {"about": "The energy to take the kicked atoms far away with every atom frozen, theirs and the slab's, as single points on the r²SCAN structure. The slab and the free atoms are each neutral, and each the lowest that a few starting spins led to. The other methods start from r²SCAN's electronic states, and only rVV10 has long-range dispersion. Nothing relaxes, so it's more than a desorption energy.", "eV": {"r²SCAN": 21.16, "r²SCAN+rVV10": 21.53, "PBEsol": 20.92, "RPBE": 18.45, "HSE06": 21.01}, "the_methods": "agree that it costs energy", "spread_eV": 3.08, "spread_%_of_r²SCAN's": 14.6, "moments_in_r²SCAN_μB": {"free HfF": 1, "the slab that is left": 3.0}}, "trials_in_r²SCAN": [{"kick_eV": 17.02, "outcome": "the Hf turned back", "after_fs": 360, "steps_calculated": 141, "highest_rise_of_the_group's_centre_Å": 3.81, "drift_of_the_total_energy_%_of_the_kick": 4.9}, {"kick_eV": 17.96, "outcome": "HfF₄ leaves", "after_fs": 384, "steps_calculated": 154, "highest_rise_of_the_group's_centre_Å": 5.63, "binding_that_remains_eV": 0.06, "spare_eV": 0.66, "drift_of_the_total_energy_%_of_the_kick": 5.0}, {"kick_eV": 29.93, "outcome": "HfF₄ leaves", "after_fs": 138, "steps_calculated": 84, "highest_rise_of_the_group's_centre_Å": 5.25, "kinetic_energy_along_the_normal_eV": 14.36, "binding_that_remains_eV": 0.15, "spare_eV": 13.89, "drift_of_the_total_energy_%_of_the_kick": 1.5}], "the_slowest_flight_that_left": {"about": "In r²SCAN, after the kick of 17.96 eV. The rise, the kinetic energy and the pull are along the normal, for the centre of mass of the kicked atoms with any ligands that hung on them, less any that have broken away. Their moment is that within the PAW spheres, which hold only part of it.", "columns": ["fs", "rise_Å", "kinetic_energy_eV", "the_cell's_potential_energy_eV", "pull_back_eV_per_Å", "moment_μB"], "rows": [[14.07, 0.57, 14.93, 2.65, 8.28, 0.0], [26.33, 1.01, 11.26, 5.22, 8.05, 0.0], [42.69, 1.5, 7.79, 7.43, 5.9, 0.0], [63.1, 2.01, 5.41, 8.88, 3.2, 0.0], [87.46, 2.54, 3.99, 9.6, 3.51, 0.0], [115.94, 3.02, 2.2, 11.65, 2.64, 0.0], [151.44, 3.53, 2.02, 13.28, 2.87, 0.0], [198.04, 4.02, 0.93, 12.57, 2.32, 0.0], [262.64, 4.51, 1.01, 13.89, -0.07, 0.0], [310.01, 5.02, 1.39, 13.35, 3.07, 0.0], [361.48, 5.51, 0.57, 12.12, 5.68, 0.0]], "hardest_pull_eV_per_Å": 8.54, "at_a_rise_of_Å": 0.75, "as_HfF₄_comes_clear": {"angle_from_the_normal_deg": 18, "kinetic_energy_of_its_sideways_motion_eV": 0.12, "kinetic_energy_of_its_rotation_and_vibration_eV": 2.73, "kinetic_energy_of_the_slab_eV": 3.46, "largest_move_of_an_atom_of_the_slab_Å": 0.83}}, "tests_of_the_method": {"The frozen removal energy in r²SCAN on a shifted 2×2 mesh": {"eV": 21.17, "difference_eV": 0.01, "difference_%": 0.1}}, "structure": {"about": "In Å, with atoms counted from 0.", "cell": [[11.045, 0.0, 0.0], [-0.301, 10.819, 0.0], [0.0, 0.0, 26.7]], "symbols": ["O", "O", "O", "Hf", "Hf", "O", "O", "O", "Hf", "O", "Hf", "Hf", "O", "O", "O", "O", "O", "Hf", "O", "Hf", "Hf", "O", "O", "O", "O", "O", "O", "Hf", "O", "O", "Hf", "O", "Hf", "Hf", "O", "Hf", "O", "O", "O", "Hf", "O", "H", "H", "O", "H", "H", "O", "H", "H", "O", "Hf", "O", "O", "O", "O", "O", "Hf", "Hf", "O", "O", "Hf", "O", "O", "Hf", "O", "O", "O", "O", "Hf", "O", "Hf", "O", "Hf", "O", "O", "O", "O", "Hf", "O", "Hf", "Hf", "Hf", "O", "O", "O", "Hf", "Hf", "O", "O", "O", "F", "F", "F", "F", "F", "F"], "positions": [[4.261, 1.958, 4.916], [9.528, 8.735, 4.066], [10.165, 4.413, 4.75], [1.026, 4.792, 4.981], [-0.088, 9.996, 4.558], [4.146, 7.474, 2.655], [6.901, 8.256, 4.61], [1.971, 3.436, 3.627], [3.057, 7.979, 4.209], [5.046, 4.194, 6.951], [2.333, 1.742, 4.914], [5.618, 2.347, 6.356], [9.872, 0.572, 5.287], [7.57, 2.533, 5.751], [1.544, 9.102, 3.87], [0.983, 5.385, 6.872], [2.018, 6.307, 4.3], [8.725, 8.243, 5.782], [9.403, 6.454, 6.39], [8.717, 4.309, 6.109], [5.617, 9.168, 6.042], [10.53, 9.066, 6.431], [4.279, 2.08, 8.061], [5.564, 0.263, 6.567], [1.72, 0.124, 5.932], [3.958, 7.954, 6.117], [6.887, 7.56, 6.973], [8.797, 1.012, 6.78], [7.66, 9.826, 6.836], [9.74, 2.813, 7.216], [-0.152, 6.857, 7.828], [7.726, 4.499, 7.956], [0.732, 10.249, 7.7], [0.517, 3.438, 7.92], [1.548, 3.061, 6.13], [6.206, 5.764, 7.69], [1.466, 8.172, 7.661], [6.846, 1.814, 8.203], [5.192, 9.052, 8.168], [3.387, 7.977, 8.179], [6.962, 5.309, 5.578], [6.879, 6.044, 4.958], [6.892, 8.544, 3.691], [1.034, 0.885, 3.479], [0.503, 1.544, 3.021], [2.618, 3.776, 3.006], [4.565, 9.685, 4.312], [4.377, 10.627, 4.22], [3.936, 6.808, 2.0], [4.178, 6.146, 8.344], [4.049, 3.958, 8.805], [9.397, 8.095, 8.837], [9.943, 0.193, 8.266], [10.317, 5.045, 8.627], [5.794, 4.369, 9.61], [2.76, 10.192, 8.589], [5.168, 0.325, 8.645], [7.378, 8.702, 8.742], [0.962, 1.496, 8.355], [3.822, 2.729, 10.546], [7.403, 3.173, 9.598], [-0.04, 3.142, 10.26], [0.423, 6.85, 9.932], [4.49, 5.273, 12.886], [6.767, 6.869, 9.401], [0.414, 9.902, 9.727], [4.448, 0.103, 10.543], [6.7, 10.452, 9.503], [10.741, 1.063, 9.997], [8.319, 4.722, 10.783], [10.312, 5.133, 10.61], [8.809, 1.764, 10.331], [2.225, 10.116, 10.746], [2.059, 4.048, 9.167], [6.414, 1.885, 10.937], [7.843, 8.671, 10.91], [3.002, 8.091, 10.233], [10.141, 8.605, 10.775], [6.106, 6.271, 12.518], [7.505, 6.596, 11.213], [7.503, 11.032, 11.165], [4.669, 1.597, 11.888], [1.546, 1.185, 11.034], [9.521, 10.501, 11.343], [0.869, 5.019, 11.831], [1.928, 3.306, 11.1], [1.937, 6.846, 11.383], [9.512, 6.822, 11.621], [0.982, 8.614, 11.841], [3.308, 5.176, 11.298], [3.062, 10.89, 12.637], [2.943, 2.794, 12.86], [4.062, 5.027, 14.721], [6.179, 11.005, 12.715], [3.18, 6.963, 13.06], [5.368, 3.419, 12.853]], "held_atoms": [0, 1, 2, 3, 4, 5, 6, 7, 8, 9, 10, 11, 12, 13, 14, 15, 16, 17, 18, 19, 20, 21, 22, 23, 24, 25, 26, 27, 28, 29, 30, 31, 32, 33, 34, 35, 36, 37, 38, 39, 40, 41, 42, 43, 44, 45, 46, 47, 48], "kicked_atoms": [81, 90], "direction_of_the_kick": [0, 0, 1], "moves_of_over_0.2_Å_by_the_end_of_the_trial_at_17.96_eV": {"O 55": [-0.14, -0.02, -0.38], "O 59": [-0.02, 0.38, 0.12], "O 61": [0.0, -0.01, 0.25], "Hf 63": [-0.1, 0.67, 0.48], "O 66": [-0.15, -0.41, -0.25], "O 71": [0.04, 0.07, -0.19], "Hf 72": [0.04, 0.01, -0.3], "O 78": [-0.06, 0.29, 0.11], "Hf 80": [0.04, 0.1, -0.23], "Hf 81": [-0.32, -0.81, 5.62], "Hf 86": [-0.16, 0.15, 0.09], "O 89": [0.02, 0.13, 0.68], "F 90": [1.33, 2.3, 5.76], "F 91": [-0.46, -1.95, 4.63], "F 92": [0.74, -0.35, 0.03], "F 93": [-1.44, -1.15, 5.29], "F 94": [-0.14, 0.42, 0.57], "F 95": [-0.64, -2.91, 2.94]}}, "run_times": ["r²SCAN relaxation in VASP (96 atoms): 807 s on 16 vCPUs (Intel Xeon).", "single point in VASP (r²SCAN), 6 runs (91 to 96 atoms): 136 to 1,286 s each on 16 vCPUs (AMD EPYC, Intel Xeon).", "single points of a free atom or molecule in VASP, in several spin states (r²SCAN), 3 runs (2 to 5 atoms): 171 to 637 s each on 16 vCPUs (AMD EPYC, Intel Xeon).", "a leg of a r²SCAN trajectory in VASP, 12 runs (96 atoms): 1,994 to 5,280 s each on 16 vCPUs (AMD EPYC, Intel Xeon).", "single points in VASP (r²SCAN, r²SCAN+rVV10, PBEsol, RPBE), 2 runs (94 to 96 atoms): 314 to 698 s each on 16 vCPUs (AMD EPYC, Intel Xeon).", "single points of a free atom or molecule in VASP, in several spin states (r²SCAN, r²SCAN+rVV10, PBEsol, RPBE) (2 atoms): 233 s on 16 vCPUs (Intel Xeon).", "r²SCAN single point in VASP, with Bader's charges by critic2 (96 atoms): 147 s on 16 vCPUs (AMD EPYC).", "single points in VASP (r²SCAN, HSE06), 2 runs (94 to 96 atoms): 936 to 3,467 s each on 16 vCPUs (AMD EPYC, Intel Xeon).", "single points of a free atom or molecule in VASP, in several spin states (r²SCAN, HSE06) (2 atoms): 207 s on 16 vCPUs (AMD EPYC)."]}